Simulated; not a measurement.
{"property": "adsorption energy beyond DFT", "adsorbate": "AlMe2Cl", "adsorbate_name": "chlorodimethylaluminium", "adsorbate_formula": "C2H6AlCl", "surface": "bare θ-TaN(0001), ending in Ta", "series": ["Adsorption of the methylaluminium chlorides on bare θ-TaN(0001), ending in Ta, changing the number of Cl", "Adsorption of compounds of Al on bare θ-TaN(0001), ending in Ta, changing the ligands", "Adsorption of AlMe2Cl on the bare close-packed faces of TiN, TaN and WC, changing the compound"], "definition": "The energy of the slab with one adsorbate, less those of the relaxed clean slab and the free adsorbate, so that a negative one means binding. It has no zero-point, thermal or spin–orbit term.", "slab": "The slab was cut from the bulk crystal, with 7 atomic layers, and Ta outermost on both sides. The lowest 3 are held at the bulk's places. Its cell has 48 Ta and 36 N, and one adsorbate on one side, which is 1.12 per nm².", "structures": "A value beyond DFT is from single points in our DFT code on r²SCAN+rVV10's lattice and structures, and not at its own minimum. The structure with the adsorbate is the lowest found in which it stays whole, from poses that learned potentials proposed. Its Al is bonded to 3 Ta of the surface; its Cl is bonded to 1 Ta of the surface; 2 of its H are each bonded to 1 Ta of the surface; 2 of its C are each bonded to 1 Ta of the surface.", "methods": {"RPA": "Exact exchange and the RPA's correlation on PBEsol's orbitals, with PAW, cutoffs of 570 eV for the orbitals and 200 eV for the response, and our DFT code's own corrections for that cutoff and for the mesh. It takes the whole slab, without spin, in a cell 24 Å high, with a shifted 2×2 mesh, and the free adsorbate in a box. The slab has Fermi–Dirac smearing of 0.1 eV.", "the functionals": "Plane-wave PAW DFT in our DFT code, with a dipole correction and Gaussian smearing of 0.2 eV, extrapolated to none. r²SCAN+rVV10 relaxed the slabs at a cutoff of 570 eV with a shifted 2×2 mesh, and their energies are single points with a shifted 3×3 mesh. rev-vdW-DF2 and vdW-DF2 each relaxed the lowest structure and its references again, with no search of its own (so a looser form may be lower in it) and with the slab scaled to its own lattice, at 510 eV (570 for vdW-DF2). VASP 6.6.1 repeated the main single points at 600 eV, from two starts of the spins and with a free moment. Its slabs had real-space projectors, and each of their starts began with a rough run in RPBE. The free adsorbate is in a box, at Γ with 0.01 eV of smearing, relaxed from a conformer that the learned potential OrbMol chose. Our DFT code's cutoffs are the middle of a smooth edge, and its single points have its search for lower electronic states. The slab's runs have no spin."}, "known_errors": {"beyond DFT": "This sort of face and adsorbate is unchecked against measurements. In tests of convergence alone, a finer mesh or a higher response cutoff moved the RPA by 0.01 eV (1%) on average.", "the functionals": "Against 5 measured energies of small molecules on RuO₂, IrO₂ and TiN, r²SCAN+rVV10 failed our check. It missed them by 0.47 eV on average (41% of their mean), mostly binding too strongly. The other methods' errors in the energies were 31% in rev-vdW-DF2, 17% in vdW-DF2 and 36% in RPBE. None of those adsorbates had Al or Cl. Against the RPA on its own structures, on Cu, Ru, Mo and TiN, r²SCAN+rVV10 bound molecules more strongly by 0.42 eV on average (44%, in 38 cases), and atoms and radicals by 0.45 eV (12%, in 17). rev-vdW-DF2 did so by 21% and 13%. In 70 random cases, two searches that were at least as thorough as this one differed by over 0.05 eV in five (by up to 1.2 eV, or about 50%), and in a sixth only one of them found a minimum with the molecule whole. So a lower structure is missed in a few per cent or more. In 25 cases, 1.3 to 2 times the area moved the energy by 0.02 eV on average (1%), and 0.19 at most. On ten metallic faces two more held layers moved CO's and O's energies by 0.06 eV on average (2%), and by 0.13 at most."}, "notes": ["θ-TaN has the structure of WC, and isn't the usual hexagonal phase, ε. Barrier films are mostly cubic or amorphous.", "The energies count from a single molecule, but its vapour can be largely dimers or larger clusters, from which it would bind less strongly.", "The energies here count from a higher, metastable form.", "In r²SCAN+rVV10 the search also met a lower product of a reaction, so the whole adsorbate is at best metastable."], "adsorption_energy_eV": {"RPA": -2.0, "r²SCAN+rVV10": -2.65, "rev-vdW-DF2": -2.25, "vdW-DF2": -1.5}, "agreement": "All the methods agree on the sign.", "structure": {"about": "In Å, from the slab's nearest atom, with z along the outward normal.", "cell_ang": [[10.15, 0.0, 0.0], [-5.075, 8.79, 0.0], [0.0, 0.0, 30.0]], "adsorbate": ["Al 0.69 1.50 2.17", "C -0.12 -0.24 2.66", "H 0.60 -0.82 3.25", "H -0.50 -1.00 1.91", "H -1.01 -0.03 3.26", "C -0.12 3.24 2.68", "H -1.02 3.02 3.27", "H -0.50 4.00 1.94", "H 0.59 3.81 3.28", "Cl 2.90 1.50 2.60"], "nearest_atoms_of_the_slab": ["Ta 0.00 0.00 0.00", "Ta 0.00 3.01 0.00", "Ta 2.61 1.51 0.02", "Ta 0.03 -2.92 -0.06", "Ta 0.02 5.93 -0.06", "Ta -2.54 -1.43 -0.07", "Ta -2.54 4.44 -0.07", "N 0.87 1.51 -1.47", "Ta 2.58 -1.46 -0.07", "Ta 2.57 4.46 -0.07", "N 0.87 -1.43 -1.52", "N 0.87 4.44 -1.52", "Ta 5.12 0.03 -0.05", "N -1.67 0.04 -1.52", "Ta 5.12 2.98 -0.05", "N -1.67 2.97 -1.52", "Ta -2.54 1.51 -0.07"]}, "run_times": ["the RPA on PBEsol's orbitals, in our DFT code, 2 runs (84 to 94 atoms): 166 to 176 s each on one H100.", "the RPA on PBEsol's orbitals, for the free adsorbate, in our DFT code (10 atoms): 28 s on one H100."]}